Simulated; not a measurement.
{"formula": "AlTa4S8", "space_group": "F-43m", "property": "relaxed structure and formation energy", "method": {"name": "r²SCAN", "program": "dft", "known_error": "On compounds other than oxides and halides in our tests, it missed measured formation enthalpies by 0.06 eV per atom and volumes by 1.6% on average. Its competing phases and elements may have used any of our builds. Put on one zero, their energies agreed within 0.13 meV per atom in nine of ten, but about one magnetic run in fifty ended in another state."}, "notes": ["A learned potential took the relaxation's first steps, and DFT finished it. No distortion of lower symmetry was looked for, except any that an order of spins or orbitals brings, so the crystal may be unstable against one.", "The values with spin–orbit coupling rest on a further run, with no atom moved. All the others leave it out.", "The hull is built from a list of measured and predicted phases of these elements, in the same method. Most of those were relaxed by a learned potential and then loosely by DFT, which in a few left the potential's cell as it was.", "In our tests the cohesive energies of 22 transition metals missed by 0.4 eV per atom on average, and a compound carries its elements' errors in proportion.", "The states at the Fermi level are averaged over about 0.1 eV.", "A label such as S1 counts that element's sites, in the structure's order.", "The formation energy is relative to fcc Al, bcc Ta and orthorhombic S₈."], "caution": "Some of these results are doubtful; see the notes after them.", "values": {"formation_energy_eV_per_atom": -1.218, "energy_above_hull_meV_per_atom": 45, "cohesive_energy_eV_per_atom": 5.76, "band_gap_eV": 0.0, "states_at_fermi_level_per_eV_per_atom": 0.43, "unenhanced_sommerfeld_coefficient_mJ_per_K2_per_mol_of_atoms": 1.01, "density_g_per_cm3": 6.74, "volume_Å3_per_atom": 19.1, "magnetic_order": "none", "formation_energy_with_spin_orbit_eV_per_atom": -1.215, "band_gap_with_spin_orbit_eV": 0.0, "states_at_fermi_level_with_spin_orbit_per_eV_per_atom": 0.48, "dimensions_of_bonding": 3, "is_polar": false, "nearest_neighbours_Å": {"Al–S": 2.29, "Ta–S": 2.4}, "neighbours": {"Al": "4 S at 2.29 Å [AlS₄ tetrahedron]", "Ta": "6 S (3 at 2.40 and 3 at 2.65 Å) and 3 Ta at 2.96 Å [TaS₆ octahedron, uneven bonds, angles 78 to 102°]", "S1": "1 Al at 2.29 Å and 3 Ta at 2.65 Å", "S2": "3 Ta at 2.40 Å"}, "lowest_mixture_of_other_formulas": [{"formula": "Ta3S5", "space_group": "P1", "share_of_atoms": 0.615, "formation_energy_eV_per_atom": -1.242, "structure_is_by_analogy": true}, {"formula": "AlTa3S6", "space_group": "P6_3/mcm", "share_of_atoms": 0.256, "formation_energy_eV_per_atom": -1.253, "structure_is_by_analogy": true}, {"formula": "Al2S3", "space_group": "I4_1/amd", "share_of_atoms": 0.128, "formation_energy_eV_per_atom": -1.244, "structure_is_from": "the Materials Project"}], "energy_above_that_mixture_meV_per_atom": 26}, "structure": {"cell": {"a": 9.977}, "sites": [["Al", "4a", 0, 0, 0], ["Ta", "16e", 0.3952, 0.3952, 0.3952], ["S", "16e", 0.1323, 0.1323, 0.1323], ["S", "16e", 0.6326, 0.6326, 0.6326]], "relaxed_in": "r²SCAN", "before_relaxation": {"source": "a guess, made by putting other elements into another crystal's structure, and relaxing or resizing it with learned potentials", "space_group": "F-43m", "cell": {"a": 9.987}, "sites": [["Al", "4a", 0, 0, 0], ["Ta", "16e", 0.3956, 0.3956, 0.3956], ["S", "16e", 0.132, 0.132, 0.132], ["S", "16e", 0.6324, 0.6324, 0.6324]]}}, "notes_on_the_results": {"notes": ["Through its 4 S, Al shares corners with 12 Ta. Through its 6 S, Ta shares edges with 6 Ta, and corners with 3 Al.", "The crystal lies 45 meV per atom above another structure of this formula, one built by analogy with a form of MnTa₄S₈, in space group P6_3/mmc. That structure has a formation energy of −1.263 eV per atom and 17.9 Å³ per atom, and is listed with 26 atoms in its primitive cell. On its own mesh of k-points, that structure's gap is zero in r²SCAN.", "The relaxed crystal is itself among the listed phases, one built by analogy with a form of AlV₄S₈.", "No lower state came from starting with parallel spins."]}, "run_times": {"relaxation_and_ground_state": ["The learned potential PET-MAD, first guess at the structure, which DFT may not use (13 atoms): 9 s on 4 vCPUs (AMD EPYC).", "r²SCAN single point, 5 runs (13 atoms): from 9 s (5×5×5 k-mesh, light settings) to 17 s (4×4×4 k-mesh, spin-polarised) on 4 vCPUs (Intel Xeon), summing to 71 s.", "r²SCAN relaxation (13 atoms, 6×6×6 k-mesh, 4 steps): 4 s on 16 vCPUs (AMD EPYC).", "r²SCAN single point with band energies (13 atoms, 6×6×6 k-mesh, bands at 45 k-points): 25 s on 4 vCPUs (Intel Xeon).", "r²SCAN single point with density of states (13 atoms, 4×4×4 k-mesh, 8×8×8 k-mesh for the density of states): 18 s on 4 vCPUs (Intel Xeon).", "r²SCAN+SOC single point with density of states (13 atoms, 4×4×4 k-mesh, 8×8×8 k-mesh for the density of states): 15 s on 16 vCPUs (Intel Xeon).", "Together these used 13 vCPU-minutes."]}}